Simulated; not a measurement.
{"formula": "Sc3Al", "space_group": "P6_3/mmc", "property": "magnetic moments under pressure", "method": {"name": "r²SCAN, from cells of slightly less and more volume with the shape and atoms relaxed, at 0 K", "program": "dft", "known_error": "In our tests of r²SCAN on three strongly magnetic metals, the net moment's fall with pressure was within 12% of the measured one in two of them, but three times too small in YFe₂, and in 29 crystals whose d ln m/d ln V was 1 or more, another meta-GGA found no magnetic order in half, and typically differed by a factor of two in the rest."}, "notes": ["The remaining notes are on the crystal's structure and ground state.", "r²SCAN can give a metal moments that are too large, or that the real one lacks, and can choose the wrong order."], "values": {"log_moment_slope_with_log_volume": 0.96, "hydrostatic_bulk_modulus_GPa": 67.5}, "structure": {"cell": {"a": 6.29, "c": 10.204}, "sites": [["Sc", "6g", 0.5, 0, 0], ["Sc", "6h", 0.8376, 0.6752, 0.25], ["Al", "2a", 0, 0, 0], ["Al", "2c", "1/3", "2/3", 0.25]], "relaxed_in": "r²SCAN", "starting_structure": "a calculated one from the Alexandria database"}, "ground_state": {"method": "r²SCAN", "program": "dft", "energy_above_hull_meV_per_atom": 18, "magnetic_order": "ferromagnetic"}, "notes_on_the_results": {"notes": ["With 2% less and more volume (steps of 0.02 in ln V), and the shape and atoms relaxed, in the same magnetic order, the pressure changes by +1.40 and −1.30 GPa, which is a bulk modulus of 67.5 GPa. Each 1% of volume changes a by 0.34% and c by 0.32%.", "The integral of the spin density's size, which is 0.42 μB per atom, changes by −2.01% when squeezed and by +1.81% when stretched, so d ln m/d ln V is 0.96. The net moment changes by −0.026 and +0.022 μB per formula unit.", "The remaining notes are on the crystal's structure and ground state.", "The crystal lies 18 meV per atom above another structure of this formula, one from the Materials Project in space group P6_3/mmc too but with its atoms arranged differently."]}, "run_times": {"this_property": ["r²SCAN relaxation in a fixed cell, 5 runs (16 atoms, 320 k-points, spin-polarised): from 26 s to 75 s (both of those: 1 step) on 16 vCPUs (Intel Xeon), summing to 3.3 min."]}}